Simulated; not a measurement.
{"formula": "KH3Se2O6", "space_group": "Pbcn", "property": "relaxed structure and ground state", "method": {"name": "r²SCANh", "program": "dft", "in_general": "The crystal is relaxed with density functional theory in a plane-wave PAW code, using r²SCANh, a hybrid of r²SCAN with a tenth of exact exchange, with spin. DFT starts from a learned potential's guess (PET-MAD or PET-OMat) where that lies near the starting structure, and from the starting structure too where the guess goes far. A few collinear magnetic orders are tried wherever a moment survives, and the relaxation keeps the starting symmetry unless such an order lowers it. All this is at 0 K, for perfectly ordered crystals, without zero-point energy, spin–orbit coupling, a Hubbard U or long-range dispersion forces. Here r²SCAN relaxes each crystal first and searches its magnetic orders. r²SCANh then relaxes it again on a coarser k-mesh, and its energy is corrected to the usual mesh by the change that r²SCAN shows between the two. That leaves an error of about 2 meV per atom in an insulator, and up to 20 in a metal. Where both functionals give a crystal no moments and a gap of over 0.15 eV, and r²SCAN shows that the coarser mesh displaces its structure, that is corrected in the same way.", "caveats": ["In the real crystal, the H of each of the shortest hydrogen bonds lies in one of two places at random. Here it lies midway between them."]}, "structure": {"cell": {"a": 16.107, "b": 6.231, "c": 6.326}, "sites": [["K", "4c", 0, 0.1869, 0.25], ["H", "4c", 0, 0.6216, 0.25], ["H", "8d", 0.1715, 0.066, 0.5355], ["Se", "8d", 0.1485, 0.3134, 0.7956], ["O", "8d", 0.0635, 0.3885, 0.6491], ["O", "8d", 0.11, 0.1092, 0.9318], ["O", "8d", 0.2056, 0.1857, 0.5969]], "relaxed_in": "r²SCANh", "starting_structure": "a calculated one from the Materials Project", "before_relaxation": {"space_group": "Pbcn", "cell": {"a": 16.252, "b": 6.403, "c": 6.478}, "sites": [["K", "4c", 0, 0.1886, 0.25], ["H", "4c", 0, 0.6233, 0.25], ["H", "8d", 0.172, 0.0585, 0.531], ["Se", "8d", 0.1502, 0.308, 0.7908], ["O", "8d", 0.0634, 0.3866, 0.6491], ["O", "8d", 0.1112, 0.1091, 0.9328], ["O", "8d", 0.2069, 0.1785, 0.5914]]}}, "values": {"volume_Å3_per_atom": 13.23, "density_g_per_cm3": 3.1, "formation_energy_eV_per_atom": -1.088, "band_gap_eV": 6.09, "least_direct_gap_eV": 6.09, "magnetic_order": "none"}, "notes_on_the_results": {"notes": ["Relaxed KH₃Se₂O₆: space group Pbcn, 48 atoms in the primitive cell, 13.23 Å³ per atom, 3.10 g/cm³", "Neighbours: K has 8 O at 2.72 to 3.00 Å. H1 has 2 O at 1.21 Å (174° apart). H2 has 1 O at 1.00 Å, and faces 1 O at 1.61 Å (O–H···O 174°). Se has 3 O (1 at 1.66, 1 at 1.72 and 1 at 1.75 Å) [SeO₃ trigonal pyramid]. O1 has 1 H at 1.21 Å, 1 Se at 1.72 Å and 2 K at 2.91 and 3.00 Å. O2 has 1 H at 1.61 Å on another atom, 1 Se at 1.66 Å and 2 K at 2.72 and 2.80 Å. O3 has 1 H at 1.00 Å and 1 Se at 1.75 Å. The shortest K–K distance is 3.93 Å.", "The strongest bonds, judged by their lengths, form layers, and the shortest contact between those is Se–O at 3.03 Å.", "Formation energy: −1.088 eV per atom, from bcc K (space group Im-3m), H₂ molecules, trigonal Se (space group P3_121) and O₂ molecules.", "Magnetism: no moments.", "r²SCAN had relaxed the crystal to 13.27 Å³ per atom.", "Band gap (r²SCANh): 6.09 eV, direct, at Γ. On this structure r²SCAN's gap is 5.26 eV, and direct."]}, "run_times": {"this_calculation": ["The learned potential PET-MAD, first guess at the structure, which DFT may not use (48 atoms): 16 s on 4 vCPUs (AMD EPYC).", "r²SCAN single point, 2 runs (48 atoms): 9 s (60 k-points) and 38 s (18 k-points, spin-polarised) on 16 vCPUs (AMD EPYC).", "r²SCAN single point (48 atoms, 9 k-points): 38 s on 4 vCPUs (Intel Xeon).", "r²SCAN relaxation, 2 runs (48 atoms): 16 s (18 k-points, 9 steps) and 31 s (60 k-points, 2 steps) on 16 vCPUs (AMD EPYC).", "r²SCANh relaxation (48 atoms, 9 k-points, 6 steps): 80 s on 16 vCPUs (Intel Xeon).", "r²SCAN single point with band energies, 2 runs (48 atoms, 18 k-points): 10 s (bands at 4 k-points) and 21 s (bands at 36 k-points) on 16 vCPUs (AMD EPYC).", "r²SCANh single point with band energies (48 atoms, 12 k-points, bands at 2 k-points): 32 s on 16 vCPUs (AMD EPYC).", "Together these used 67 vCPU-minutes."]}}